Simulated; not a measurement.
{"formula": "Ba2CaH6", "space_group": "P-3m1", "property": "refractive index and optical absorption", "method": {"name": "r²SCAN by independent particles, moved to HSE06's gap, without excitons, local fields, phonons or spin–orbit coupling", "program": "dft", "known_error": "In our tests on 54 crystals with direct gaps over 1.2 eV, it missed the refractive index measured below the gap by 3% on average, while Abbe numbers were about a quarter too high, and absorption near the edge was often only half the measured."}, "notes": ["The onsets share the error of HSE06's gap. In our tests on 150 semiconductors to which it gave 1 to 4 eV, HSE06 missed the measured gap by 0.3 eV on average, and was up to about 1 eV too narrow in ionic ones.", "The remaining notes are on the crystal's structure and ground state.", "The gap in r²SCAN is typically 20 to 30% too narrow, by our tests."], "values": {"refractive_index_at_long_wavelengths": 1.99, "electronic_permittivity": 3.96, "refractive_index_at_589_nm": 2.08, "refractive_index_at_589_nm_by_polarisation": {"across c": 2.06, "along c": 2.13}, "birefringence_at_long_wavelengths": 0.055, "birefringence_at_589_nm": 0.079, "abbe_number": 14, "onset_of_direct_absorption_at_1_per_μm_eV": 3.42, "onset_above_band_gap_eV": 0.37, "onset_of_direct_absorption_at_10_per_μm_eV": 3.7, "direct_absorption_at_589_nm_per_μm": 0, "efficiency_of_an_ideal_solar_cell_0.5_μm_thick_by_direct_absorption_percent": 1.4}, "structure": {"cell": {"a": 6.181, "c": 4.396}, "sites": [["Ba", "2d", "1/3", "2/3", 0.2695], ["Ca", "1a", 0, 0, 0], ["H", "6i", 0.1839, 0.8161, 0.7624]], "relaxed_in": "r²SCAN", "starting_structure": "a guess, made by putting other elements into another crystal's structure, and relaxing or resizing it with learned potentials"}, "ground_state": {"method": "r²SCAN", "program": "dft", "energy_above_hull_meV_per_atom": 46, "magnetic_order": "none"}, "notes_on_the_results": {"notes": ["Every transition is moved up by 0.54 eV, which makes the least direct gap 3.41 eV, as in HSE06. The band gap in HSE06 is 3.05 eV, and without phonons nothing is absorbed between the two.", "The transition across r²SCAN's least direct gap, at K, is allowed: its Kane energy 2|p|²/m is 3.39 eV, as a mean over polarisations (0.00 across c and 10 along c).", "Some polarisation reaches 1 per μm at 3.41 eV, and at 3.66 eV all of them do, a spread of 0.25 eV. By axis, it is first reached at 3.66 eV across c and 3.41 eV along c.", "Up to 10 eV, the mean ε₂, smoothed by 0.1 eV, has peaks of 2.4 at 4.0 eV, 5.6 at 5.2 eV and 5.3 at 6.6 eV.", "Sunlight (AM1.5G) offers 1.6 mA/cm² above the band gap of 3.05 eV, of which a film 500 nm thick on a mirror, with no reflection at its front, absorbs 0.6 by direct transitions. With only the radiative loss of a perfect absorber with that gap, a film's efficiency would be 1.4%. With so indirect a gap a real film also absorbs with a phonon's help, as silicon does, and could be far more efficient."]}, "run_times": {"this_property": ["HSE06 single point with band energies (9 atoms, 72 k-points, bands at 1 k-point): 10 s on 16 vCPUs (Intel Xeon).", "r²SCAN single point with independent-particle optics (9 atoms, 144 k-points, 64 bands, k·p interpolation between the k-points): 29 s on 4 vCPUs (Intel Xeon).", "r²SCAN single point with independent-particle optics (9 atoms, 144 k-points, 1 k-point for the optics, 31 empty bands): 9 s on 4 vCPUs (Intel Xeon).", "Together these used 5.2 vCPU-minutes."]}}